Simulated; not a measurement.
{"formula": "Y3AuO6", "space_group": "P-1", "property": "Seebeck coefficient against doping and temperature", "of": {"carriers": "electrons"}, "method": {"name": "Boltzmann equation at a constant relaxation time, on r²SCAN's bands with spin–orbit coupling", "program": "The DFT code and BoltzTraP2 26.3.1", "known_error": "In our only tests with gaps over 1 eV in r²SCAN, on three oxides and TiCoSb, whose gaps reach 2.2 eV, it fell short of all 14 measured coefficients, typically by a third."}, "notes": ["BoltzTraP2 interpolated the bands from 389 k-points that symmetry leaves distinct, and misses further points near the edges by about 1 meV.", "Each mass is that of one parabolic band with as many electrons and the same conductivity or Seebeck coefficient.", "While one sign of carrier conducts, the coefficient depends on how the relaxation time changes with energy, and not on its length. The second set of values has scattering in proportion to the density of states, which in doped crystals missed measurements by more, nearly always falling short, and sometimes had the wrong sign.", "The highest power factor is sought among the dopings of 10¹⁷ to 10²¹ per cm³ that give the coefficient the carriers' own sign, and leave the Fermi level within 0.5 eV of the gap.", "Doping only moves the Fermi level in the static crystal's bands, which is crude at 10²¹ per cm³. Phonon drag and polarons are left out, and whether the crystal can be so doped or so heated isn't calculated.", "The remaining notes are on the crystal's structure and ground state.", "In our tests on compounds of Rh, Ir, Pd, Pt or Au with oxygen or a halogen, the gap in r²SCAN was typically 30 to 50% narrower than HSE06's, which may itself be too wide."], "caution": "Some of these results are doubtful; see the notes after them.", "structure": {"cell": {"a": 3.579, "b": 5.53, "c": 7.017, "alpha": 90.02, "beta": 102.73, "gamma": 91.22}, "sites": [["Y", "1a", 0, 0, 0], ["Y", "2i", 0.3888, 0.4694, 0.7357], ["Au", "1b", 0, 0, 0.5], ["O", "2i", 0.1274, 0.7985, 0.2879], ["O", "2i", 0.1641, 0.3135, 0.3931], ["O", "2i", 0.478, 0.7439, 0.9716]], "relaxed_in": "r²SCAN", "starting_structure": "a guess, made by putting other elements into another crystal's structure, and relaxing or resizing it with learned potentials"}, "values": {"net_doping_per_cm3": [1e+18, 1e+19, 1e+20, 1e+21], "seebeck_coefficient_microvolt_per_K": {"300 K": [-634, -437, -244, -79], "600 K": [-713, -515, -318, -129], "900 K": [-749, -551, -353, -157]}, "seebeck_coefficient_with_scattering_by_density_of_states_microvolt_per_K": {"300 K": [-577, -380, -194, -66], "600 K": [-676, -478, -283, -106], "900 K": [-718, -520, -322, -130]}, "seebeck_coefficient_by_axis_microvolt_per_K": {"best conducting": {"300 K": [-638, -440, -248, -81], "600 K": [-716, -518, -320, -130], "900 K": [-751, -553, -355, -158]}, "second": {"300 K": [-636, -438, -246, -82], "600 K": [-715, -517, -320, -129], "900 K": [-749, -550, -352, -154]}, "third": {"300 K": [-591, -393, -195, -17], "600 K": [-655, -456, -259, -82], "900 K": [-715, -516, -320, -151]}}, "conductivity_over_relaxation_time_1e18_per_ohm_m_s": {"300 K": [0.012, 0.12, 1.2, 10], "600 K": [0.01, 0.1, 1.0, 9.3], "900 K": [0.0091, 0.091, 0.9, 8.2]}, "conductivity_over_relaxation_time_by_axis_1e18_per_ohm_m_s": {"best conducting": {"300 K": [0.025, 0.25, 2.5, 22], "600 K": [0.023, 0.23, 2.2, 21], "900 K": [0.02, 0.2, 2.0, 18]}, "second": {"300 K": [0.0081, 0.081, 0.79, 7.1], "600 K": [0.0072, 0.072, 0.71, 6.6], "900 K": [0.0063, 0.063, 0.63, 5.7]}, "third": {"300 K": [0.0025, 0.024, 0.22, 0.88], "600 K": [0.0014, 0.014, 0.13, 0.75], "900 K": [0.00096, 0.0096, 0.093, 0.68]}}, "fermi_level_above_the_conduction_band_bottom_eV": {"300 K": [-0.13, -0.07, 0.0, 0.11], "600 K": [-0.31, -0.19, -0.07, 0.09], "900 K": [-0.51, -0.33, -0.15, 0.06]}, "conductivity_mass_in_electron_masses": {"300 K": [2.4, 2.4, 2.4, 2.8], "600 K": [2.7, 2.7, 2.7, 3.0], "900 K": [3.1, 3.1, 3.1, 3.4]}, "seebeck_mass_in_electron_masses": {"300 K": [3.0, 3.0, 3.0, 2.8], "600 K": [2.7, 2.7, 2.7, 2.5], "900 K": [2.4, 2.4, 2.4, 2.2]}, "highest_power_factor_over_relaxation_time_1e10_W_per_m_K2_s": {"300 K": 8.6, "600 K": 17, "900 K": 21}, "doping_at_that_power_factor_per_cm3": {"300 K": 3e+20, "600 K": 6e+20, "900 K": 7e+20}, "seebeck_coefficient_at_that_power_factor_microvolt_per_K": {"300 K": -151, "600 K": -171, "900 K": -183}, "gap_of_these_bands_eV": 2.32}, "ground_state": {"method": "r²SCAN", "program": "dft", "energy_above_hull_meV_per_atom": 0, "magnetic_order": "none"}, "notes_on_the_results": {"notes": ["The bands have a gap of 2.32 eV, against a gap of 2.33 eV without spin–orbit coupling.", "Within 0.3 eV of their bottom, the conduction bands have minima at the zone-boundary point k = (0, 0.5, 0) (one valley). Here k is in the reciprocal axes of the conventional cell. Valleys with a barrier of under 15 meV between them count as one.", "The values without an axis are for grains of all orientations side by side. In so low a symmetry the axes are the conductivity's principal ones, which are found anew at each doping and temperature. It can conduct under 5% as well along the third as it does at best, so the coefficient there is of little use."]}, "run_times": {"this_property": ["r²SCAN+SOC single point with band energies, 2 runs (10 atoms, 72 k-points): 23 s (bands at 166 k-points) and 29 s (bands at 263 k-points) on 16 vCPUs (AMD EPYC).", "BoltzTraP2, band interpolation and Boltzmann transport (10 atoms, 8 bands, 389 irreducible k-points): 5 s on 4 vCPUs (Intel Xeon).", "BoltzTraP2, band interpolation and search for valleys (10 atoms, 8 bands, 389 irreducible k-points): 2 s on 4 vCPUs (Intel Xeon).", "Together these used 14 vCPU-minutes."]}}